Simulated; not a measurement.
{"formula": "NiO2", "space_group": "P-3m1", "property": "dielectric response", "method": {"name": "r²SCAN+U (U = 2.4 eV on Ni) perturbation theory for the field, and r²SCAN+U+rVV10 (U = 2.4 eV on Ni) finite displacements for the vibrations, at 0 K", "program": "dft", "known_error": "In our tests against measurements, in r²SCAN without a U, electronic permittivities over 5, in transition metals' compounds, were typically 16% too high (12 crystals), and static ones under 20 in those compounds were 13% off (10, mostly measured at room temperature)."}, "notes": ["In our tests on crystals that have gaps under 1.5 eV and no Pb or Bi, the electronic permittivity was up to 40% off.", "The indices and the reflectance, at normal incidence, hold well below the gap and above the vibrations, and the polarisability is by Clausius and Mossotti's relation. A single permittivity is a mean over directions, and the single index and the reflectance follow from the mean electronic permittivity. The principal indices are listed lowest first, and the birefringence is their spread.", "Tensors have x along a and y in the plane of a and b, and a Born tensor is that of the atom at its site's listed position, with a row for each direction of the field.", "The listed frequencies are harmonic, at Γ and transverse, with each degenerate set given once. Stability away from Γ wasn't calculated.", "The remaining notes are on the crystal's structure and ground state.", "In a compound of low-spin Fe, Co or Ni without moments, the gap in r²SCAN+U+rVV10 can be too wide as well as too narrow."], "structure": {"cell": {"a": 2.77, "c": 4.349}, "sites": [["Ni", "1a", 0, 0, 0], ["O", "2d", "1/3", "2/3", 0.2171]], "relaxed_in": "r²SCAN+U+rVV10 (U = 2.4 eV on Ni)", "starting_structure": "a calculated one from the Materials Project"}, "values": {"static_permittivity": 12.8, "electronic_permittivity": 9.81, "ionic_permittivity": 2.98, "refractive_index": 3.13, "principal_refractive_indices": [2.045, 3.553, 3.553], "birefringence": 1.509, "reflectance_below_the_gap": 0.266, "electronic_polarisability_Å3_per_formula_unit": 5.15, "static_permittivity_tensor": [[17.1, 0, 0], [0, 17.1, 0], [0, 0, 4.23]], "electronic_permittivity_tensor": [[12.6, 0, 0], [0, 12.6, 0], [0, 0, 4.18]], "born_charges_e": [{"site": "Ni", "mean": 3.12, "tensor": [[4.41, 0, 0], [0, 4.41, 0], [0, 0, 0.55]]}, {"site": "O", "mean": -1.56, "tensor": [[-2.21, 0, 0], [0, -2.21, 0], [0, 0, -0.27]]}], "infrared_active_frequencies_cm-1": [600, 692], "permittivity_that_each_adds": [2.97, 0.02], "other_optical_frequencies_cm-1": [546, 603], "highest_polar_longitudinal_frequency_cm-1": 698}, "ground_state": {"method": "r²SCAN+U+rVV10", "program": "dft", "energy_above_hull_meV_per_atom": 151, "magnetic_order": "none"}, "notes_on_the_results": {"notes": ["Of the 2.98 that the ions add to the mean permittivity, 2.97 comes from the vibration at 600 cm⁻¹ (kinetic energy 65% O and 35% Ni). The polar vibrations' mean frequency, weighted by what each adds and taken over inverse squares, is 600 cm⁻¹.", "The lowest optical vibration's kinetic energy is 100% O, and the highest one's 65% O and 35% Ni.", "The structure's symmetry forbids piezoelectricity."]}, "run_times": {"this_property": ["r²SCAN+U+rVV10 finite-difference Γ-point phonons with their ground state (3 atoms, 600 k-points): 1.9 min on 4 vCPUs (Intel Xeon).", "r²SCAN+U DFPT permittivity and Born charges with their ground state (3 atoms, 600 k-points, 600-point k-mesh for the field's response in a reduced basis): 1.7 min on 4 vCPUs (Intel Xeon).", "Together these used 15 vCPU-minutes."]}}